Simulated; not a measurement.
{"formula": "NiSnO3", "space_group": "R3c", "property": "spontaneous polarisation and its reversal", "method": {"name": "r²SCAN+U (U = 2.4 eV on Ni), by the Berry phase along a path from a relaxed non-polar structure, at 0 K", "program": "The DFT code, with our own scripts for that structure, the path, the branch and the barrier", "known_error": "In our tests on 22 ferroelectric phases, the polarisation at 0 K was typically 28% from the one measured at finite temperature and usually too high, by half or more in all five with barriers under 5 meV per atom. At worst it was 6.6 times the measured one in SrBi₂Ta₂O₉ and 3.5 times in Sn₂P₂S₆, or 1.9 and 2.3 times other published values, which we took up only after seeing those misses. No measurement tests the barrier or the field."}, "notes": ["The polarisation is the change from the reference, a non-polar structure halfway to the reversed crystal, on the one branch that the Berry phase follows over 7 points of a path from there to the crystal, which are interpolated and not relaxed. It is the charge that this route carries, and one that moves other atoms, or turns whole molecules, can give another size or the opposite sign.", "The reference was relaxed with its symmetry held, and is given with its own axes, origin and order of sites.", "The shifts of the crystal's sites run from the reference to the crystal, and are measured from the mean of the O atoms.", "The reference is the top of the path. Another route could be easier.", "The ideal field comes from the path's steepest slope of the energy against the polarisation, with the whole crystal turning over at once. Real crystals switch at far lower fields, by moving the walls between domains, if they don't break down first.", "Where a cation has a lone pair, as Pb, Bi and Sn can, r²SCAN can greatly overstate the polar distortion, as it did in PbTiO₃ and Sn₂P₂S₆.", "The values leave out spin–orbit coupling.", "The remaining notes are on the crystal's structure and ground state.", "In our tests on oxides of divalent Mn or Ni, the gap in r²SCAN with a U was mostly too narrow, by up to 1.8 eV.", "r²SCAN+U can choose the wrong magnetic order, or give one to a crystal that really has none."], "caution": "The crystal's structure or ground state is in some doubt; see the notes after the results.", "values": {"spontaneous_polarisation_μC_per_cm2": 82.5, "switching_barrier_upper_bound_meV_per_atom": 213, "polar_well_depth_upper_bound_meV_per_atom": 213, "ideal_switching_field_upper_bound_MV_per_cm": 51.7, "its_components_along_the_axes_μC_per_cm2": {"c": 82.5}, "quanta_between_branches_μC_per_cm2": {"c": 204}, "shifts_along_the_polarisation_Å": {"Ni": 0.9, "Sn": 0.27, "O": 0.0}, "reference_band_gap_eV": 2.14, "reference_energy_above_the_crystal_meV_per_atom": 213, "reference_structure": {"space_group": "R-3c", "cell": {"a": 5.317, "c": 14.102}, "sites": [["Ni", "6a", 0, 0, 0.25], ["Sn", "6b", 0, 0, 0], ["O", "18e", 0.361, 0, 0.25]]}}, "structure": {"cell": {"a": 5.221, "c": 14.013}, "sites": [["Ni", "6a", 0, 0, 0], ["Sn", "6a", 0, 0, 0.2048], ["O", "18b", 0.0332, 0.3647, 0.2691]], "relaxed_in": "r²SCAN+U (U = 2.4 eV on Ni)", "starting_structure": "a calculated one from the Alexandria database"}, "ground_state": {"method": "r²SCAN+U", "program": "dft", "energy_above_hull_meV_per_atom": 22, "magnetic_order": "antiferromagnetic"}, "notes_on_the_results": {"notes": ["The path has a gap at every point that was calculated.", "The remaining notes are on the crystal's structure and ground state.", "Learned potentials relaxed some other structures of this formula and put them higher, and DFT didn't calculate them, so one may still be lower."]}, "run_times": {"this_property": ["r²SCAN+U relaxation (10 atoms, 108 k-points, spin-polarised, 6 steps): 46 s on 4 vCPUs (AMD EPYC).", "r²SCAN+U single point (10 atoms, 7×7×7 k-mesh, spin-polarised): 53 s on 4 vCPUs (AMD EPYC).", "r²SCAN+U single point with band energies (10 atoms, 7×7×7 k-mesh, bands at 66 k-points, spin-polarised): 29 s on 16 vCPUs (AMD EPYC).", "r²SCAN+U single point with band energies (10 atoms, 7×7×7 k-mesh, bands at 14 k-points, spin-polarised): 28 s on 4 vCPUs (AMD EPYC).", "r²SCAN+U single point with Berry-phase polarisation, 7 runs (10 atoms, 7×7×7 k-mesh, spin-polarised): 50 s to 2.0 min each on 4 vCPUs (AMD EPYC), summing to 9.3 min.", "Together these used 53 vCPU-minutes."]}}